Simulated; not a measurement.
{"formula": "NaBH4", "space_group": "P4_2/nmc", "property": "the elastic constants, and the bulk, shear and Young's moduli", "method": {"name": "small strains, starting from the crystal as relaxed in rVV10", "program": "VASP 6.6.1", "run_in": "rVV10", "as_run": ["VASP strained the relaxed crystal, in rVV10."], "by_quantity": ["elastic constant C₁₁, elastic constant C₁₂, elastic constant C₁₃, elastic constant C₃₃, elastic constant C₄₄, elastic constant C₆₆: rVV10; in the model cell's axes, which needn't be the real crystal's"], "in_general": "The cell is strained slightly along each independent direction, its atoms are relaxed, and the elastic constants are read from the stresses, in the ground state's own method and magnetic order. The moduli are Hill's means for a dense polycrystal at 0 K. They say how a perfect crystal gives at first, and nothing of when it yields or breaks. Our DFT code, VASP or ABINIT gives the forces and stresses, and our own scripts fit the constants to them. Outside our DFT code they also relax the atoms, and they correct VASP's stress for its cutoff.", "caveats": ["At room temperature it is cubic, with its BH₄ ions oriented at random. This is the ordered tetragonal form that it takes when cold."]}, "notes": ["VASP strained the relaxed crystal, in rVV10."], "structure": {"origin_choice": 2, "cell": {"a": 4.279, "c": 5.803}, "sites": [["Na", "2a", 0.75, 0.25, 0.75], ["B", "2b", 0.75, 0.25, 0.25], ["H", "8g", 0.25, 0.5157, 0.6291]], "relaxed_in": "rVV10", "starting_structure": "a calculated one from the Materials Project"}, "values": {"bulk_modulus_in_GPa": 24, "shear_modulus_in_GPa": 12, "Young's_modulus_in_GPa": 30}, "notes_on_the_results": {"notes": ["Elastic constants in GPa (atoms relaxed under strains of about 1%, x along a and y in the plane of a and b): C₁₁ = 44.8, C₁₂ = 10.5, C₁₃ = 13.2, C₃₃ = 48.9, C₄₄ = 9.3, C₆₆ = 9.1.", "A polycrystal, by Hill's mean: bulk modulus 23.6 GPa, shear modulus 11.8 GPa, Young's modulus 30.4 GPa, Poisson's ratio 0.29."]}, "run_times": {"this_calculation": ["The learned potential PET-OMat, finite-difference Hessian to precondition DFT's relaxation, 5 runs (12 atoms): 9 to 10 s each on 4 vCPUs (AMD EPYC), summing to 48 s.", "VASP, rVV10 relaxation in a fixed cell for the elastic constants, 5 runs (12 atoms, 245 k-points): from 26 s (1 step) to 1.8 min (3 steps) on 16 vCPUs, summing to 5.5 min.", "Together these used 91 vCPU-minutes."]}}